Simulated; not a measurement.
{"film": "amorphous In–Sb oxide (In:Sb = 5:1)", "defect": "one H in an oxygen vacancy", "series": "Single H atoms in oxygen vacancies in amorphous In–Sb oxide (In:Sb = 5:1), from site to site", "method": "Plane-wave PAW DFT in our DFT code, at the one k-point (¼, ¼, ¼) and at the film's own fixed lattice. r²SCAN found the structures, with the middle of a smooth cutoff at 330 eV in the searches and then at 540 eV. HSE06, DD-PBE0 and HISS are single points at those structures, at 510 eV. DD-PBE0 has 1/ε∞ = 0.25 of exact exchange, by the film's calculated ε∞, and HISS is a double range-separated hybrid. An even number of electrons was relaxed without spin, and then tested for a lower magnetic state in r²SCAN, but in the hybrids only at saddles with a narrow gap. \"HSE06, relaxed\" is no single point, but has each structure converged again in HSE06. At each charge DFT relaxed starting structures about the site, and for a full shell that stayed there a learned potential proposed more. The lowest form at the site was taken, which needn't be the lowest in the cell. Where hops were searched, it then settled, step by step, into any lower minimum that it reaches with its electrons kept, either over less than 0.2 eV or, if that minimum is no hop away, by a way no higher than its lowest hop. Values are for the settled form unless they say otherwise. Only forms with the H on metal were searched, and a hydroxyl beside trapped electrons may lie lower, as one did by 1.1 eV in r²SCAN in a cell of amorphous SnO₂. Further electrons count as the defect's if a metal within 4.2 Å of the H has a good share of them, so their trap may be a new bond beside it. Some starts at −1 moved metals, an O or the H by 1 to 3 Å to make room for one, and how fast such a form arises is unknown. The learned potential followed up only the first round of those starts, and only where that gave a new or lower form. A formation energy has the Fermi level at the conduction edge, counts O from ½O₂ and H from ½H₂ at rest, and has Kumagai and Oba's correction for a charge's images. A level (q/q′) is the Fermi level at which those charges tie. Levels are counted from the same method's conduction edge in the perfect cell, with its atoms at rest, so a negative one is in the gap and a positive one in the band. That edge is at Γ, from a 2×2×2 mesh. Electrons that spread over more than a quarter of the atoms are the band's, and give no value. Atoms' shares and charges, lengths and harmonic wavenumbers are r²SCAN's. A free energy adds the ideal gas and three modes for each atom that comes or goes, and no other change in the film's vibrations or edges. To see whether the glass itself had relaxed, each full shell's form was undone, with any missing O put back in the best of up to 25 holes. A form one hop away wasn't, and may include such a gain. It's the end of one of the lowest few hops, and others may end lower. A metal counts as bonded to O and to H within 2.65 and 2.45 Å for In and 2.55 and 2.25 Å for Sb. A bond to O is broken or made if it passes that by 0.15 Å on both sides. Coordinates are in Å from the O, the vacant site, the H or the middle of two H.", "film's_making": "The film is modelled by 6 cubic and periodic cells of 160 atoms, with no surface and no hydrogen of their own. They're fully oxidised (In at +3, Sb at +5), so no cation dopes them, and they have no carriers. A learned potential cooled each from a melt, at 30 K/ps from 1,900 to 700 K, at no pressure. Its cations began mixed at random, and cells so small can't show whether they would separate. 4 more of this film's cells were dropped for an O–O bond. r²SCAN relaxed the cells to zero pressure, though a cube keeps a shear stress, mostly of 1 to 2 GPa, and aged them: it put a vacancy (neutral, and +2) or a proton at each O, or a hydride beside each metal atom, relaxed, undid that and relaxed again, and kept forms that were over 0.04 eV lower with no O–O or metal–metal bond. A wider search can still find lower ones. A sputtered or ALD film isn't made so, and its structure may differ.", "known_errors": "A random sample of defects was repeated, across some tens of amorphous oxides of In or Sn with various other cations. At the same structures, 34 r²SCAN levels differed in VASP by 0.03 eV, and 70 formation energies by 0.05 (root mean squares; 2 and 4% of the gap). From each method's conduction edge, 136 levels lay on average 0.53 eV higher in r²SCAN than in the RPA with G₀W₀'s edge, and 0.38 higher in HSE06 (20 and 14% of G₀W₀'s gap). DD-PBE0's and HISS's differed from the RPA's by 2 and 4% of it (root mean squares), though their gaps are 19 and 23% wider. None of those was a one-electron level, or that of a hydroxyl's own search. The following tests are of the same methods in amorphous In–Ga–Zn oxides, and not in this film. At 34 sites r²SCAN's search was repeated with twice the effort and another seed. Of their 60 forms, 49 kept their energy within 0.05 eV. Seven came out lower, by up to 0.4 eV (about 30% of r²SCAN's gap), and four higher, by up to 0.75. Forms in five compositions were relaxed again in cells eight times as large, in r²SCAN at the lower cutoff and with no new search. Some bare vacancies then gave their electrons to the band, and fell by 0.4 to 1.5 eV (30% of r²SCAN's gap or more), so the small cell can hold forms that a film wouldn't. They were all three neutral ones whose filled level lay within 0.3 eV of the conduction edge, three of 13 from there to 0.7, and seven of nine at +1 within 0.6, but none of 13 deeper forms. With electrons kept at the defect, 39 levels moved by 0.05 eV (root mean square; 4% of that gap), and 81 formation energies by 0.06, but 20 others, in which more than five atoms move over 0.5 Å, by 0.18 (15%). Those tests were made before starts that rearrange the film were added at −1. With about twice the starts, that form's energy then stayed within 0.05 eV at 11 of 16 sites, fell at two, by up to 0.7 eV (about half of r²SCAN's gap), and rose at three, by up to 0.5. In cells eight times as large, 20 forms with two electrons trapped beside one H were relaxed again too. Five of the nine whose filled level lay over r²SCAN's conduction edge or within 0.3 eV of it gave them to the band, but none of 11 deeper ones. With their electrons kept, their levels moved by 0.05 eV (root mean square; 3% of r²SCAN's gap).", "lab_check": "Nothing that this method gives for defects in this film has been checked against measurements. Against six measured amorphous oxides with Sn or Mg, HSE06's gaps were on average 31% too narrow, and HISS's and DD-PBE0's 12 and 15% off (root mean squares). What follows is of the same method in oxides of In, Ga and Zn alone. We found no measured thermodynamic level or formation energy of this defect in an amorphous film, so those and their trends with composition are unchecked. In crystalline ZnO, r²SCAN makes H on an O site a shallow donor, as is observed. Five of hydrogen's harmonic wavenumbers in crystalline ZnO and In₂O₃ were 5.3% from measured ones in r²SCAN (root mean square, with the stretches' anharmonicity taken out), which just misses our bar of 5%. This defect's two were 8% low and 5% high. HSE06's gap of amorphous InGaZnO₄ is 21% under measured ones, and DD-PBE0's and HISS's are 8 to 9% over.", "cell": {"atoms": "In50 Sb10 O100", "side_Å": 12.76, "film's_density_g/cm³": 6.74}, "site": "cell 4, site 136 (In3Sb), an O that was chosen at random, apart from its cell's others", "that_O_in_the_perfect_film": {"its_metals_(and_how_many_O_each_has)": "Sb at 2.07 Å (6 O), In at 2.24 Å (6 O), In at 2.26 Å (5 O), In at 2.35 Å (6 O)", "Bader_charge_e": -1.32, "electron's_potential_energy_over_the_mean_at_O_eV": -0.46, "atoms_within_3.5_Å_xyz": "O 0.00 0.00 0.00; Sb 0.95 1.02 1.53; In -0.87 -1.60 1.31; In 1.68 -0.92 -1.19; In -2.07 0.83 -0.73; O 2.38 -0.13 0.80; O -0.51 0.61 -2.49; O 0.12 -0.25 2.75; O -2.52 -0.24 1.13; In 0.86 2.20 -1.54; O -0.69 2.06 1.94; O 1.68 2.41 0.38; O -1.21 2.71 -0.80; O -0.65 -3.17 0.00; O -2.69 -1.07 -1.48; O 2.47 0.76 -2.03; In -1.18 -1.39 -2.94; O 0.86 -2.13 -2.62"}, "cell's_gap_eV": {"r²SCAN": 1.25, "HSE06": 2.21, "DD-PBE0": 2.9, "HISS": 3.16, "HSE06, relaxed": 2.2}, "calculated_static_permittivity_in_the_correction": 16.4, "charges": [{"charge": "+1", "starting_structures": "27", "hydrogen_is": "H on metal", "hydrogen": [{"nearest_O_Å": 2.395, "its_metals": "Sb at 1.75 Å (5 O), In at 2.23 Å (6 O)", "Bader_charge_e": -0.39}], "from_the_chosen_site_Å": 1.0, "film's_change": {"furthest_move": "In by 1.17 Å", "move_over_0.5_Å": "3 In and 7 O", "bonds_broken": "6 In–O", "bonds_made": "7 In–O and 1 Sb–O"}, "atoms_within_3.5_Å_xyz": "H 0.00 0.00 0.00; Sb 0.93 0.13 1.47; In 1.07 1.29 -1.48; O 0.26 -0.58 -2.31; O 2.00 -1.32 0.60; O -1.80 1.64 -0.57; O 2.04 1.50 0.50; O -0.51 1.29 2.18; O -0.03 -1.21 2.50; O -2.55 -1.33 1.18; In -3.10 0.11 -0.26; In -1.04 2.93 1.03; In 2.21 -1.95 -1.55; O 0.07 3.25 -0.83; In -0.99 -2.81 1.55; O 2.93 -0.02 -1.77", "H's_wavenumbers_cm⁻¹": [1766, 907, 801], "formation_energy_eV": {"r²SCAN": 2.53, "HSE06": 2.62, "DD-PBE0": 2.94, "HISS": 3.38, "HSE06, relaxed": 2.74}, "of_which_the_images'_correction_in_r²SCAN_eV": 0.07, "a_lower_form_one_hop_away": {"hop": "from H on metal to a hydroxyl", "barrier_in_r²SCAN_eV": 0.56, "formation_energy_eV": {"r²SCAN": 1.83, "HSE06": 1.78, "DD-PBE0": 2.12, "HISS": 2.66, "HSE06, relaxed": 1.86}}, "to_add_for_a_free_energy_eV": {"note": "Those two gases can't be in equilibrium together. In H₂, water sets a far lower potential for O, which wasn't calculated."}}, {"charge": "0", "starting_structures": "6, of which 5 gave electrons to the conduction band", "hydrogen_is": "H on metal", "hydrogen": [{"nearest_O_Å": 2.545, "its_metals": "In at 1.97 Å (5 O), In at 2.02 Å (5 O)", "Bader_charge_e": -0.48}], "trapped_electrons": {"of_the_highest_filled_level": "Sb with 5 O has 21% (and gains 0.51 e)"}, "from_the_chosen_site_Å": 1.27, "film's_change": {"furthest_move": "O by 0.86 Å", "move_over_0.5_Å": "4 O and 3 In", "bonds_broken": "4 In–O", "bonds_made": "6 In–O and 1 Sb–O"}, "trapped_electrons'_Kohn–Sham_level_eV": {"r²SCAN": 0.21, "HSE06": -0.19, "DD-PBE0": -0.82, "HISS": -0.74, "HSE06, relaxed": -0.43}, "formation_energy_eV": {"r²SCAN": 4.02, "HSE06": 4.03, "DD-PBE0": 4.06, "HISS": 4.59, "HSE06, relaxed": 4.08}}, {"charge": "−1", "starting_structures": "85, of which 54 gave electrons to the conduction band, 2 trapped their charge elsewhere in the film and 3 went to another place or bonding", "hydrogen_is": "H on metal", "hydrogen": [{"nearest_O_Å": 2.554, "its_metals": "In at 1.83 Å (4 O), In at 2.11 Å (5 O)", "Bader_charge_e": -0.46}], "trapped_electrons": {"of_the_highest_filled_level": "Sb with 5 O has 23% (and gains 0.95 e), In with 6 O has 4% (and gains 0.09 e)", "closest_of_those_metals": "Sb–In at 3.01 Å, against 3.28 in the perfect film"}, "from_the_chosen_site_Å": 1.16, "film's_change": {"furthest_move": "In by 1.14 Å", "move_over_0.5_Å": "3 In and 5 O", "bonds_broken": "7 In–O", "bonds_made": "6 In–O and 1 Sb–O"}, "atoms_within_3.5_Å_xyz": "H 0.00 0.00 0.00; In -0.64 -0.60 1.60; In -0.62 -0.32 -1.99; O 0.06 1.72 -1.89; In 2.47 -0.14 -0.93; O -0.56 -2.49 0.72; O 2.35 0.65 1.14; O -2.46 0.27 -1.12; O 1.25 -1.39 -1.99; O -2.41 0.67 1.71; Sb 1.15 2.18 1.84; O 0.25 0.76 2.99; O 2.83 -1.90 0.36", "H's_wavenumbers_cm⁻¹": [1486, 792, 654], "trapped_electrons'_Kohn–Sham_level_eV": {"r²SCAN": 0.05, "HSE06": -0.45, "DD-PBE0": -1.1, "HISS": -0.97, "HSE06, relaxed": -0.66}, "formation_energy_eV": {"r²SCAN": 4.42, "HSE06": 4.22, "DD-PBE0": 3.94, "HISS": 4.36, "HSE06, relaxed": 4.19}, "of_which_the_images'_correction_in_r²SCAN_eV": 0.08, "to_add_for_a_free_energy_eV": {"note": "Those two gases can't be in equilibrium together. In H₂, water sets a far lower potential for O, which wasn't calculated."}}], "level_(+1/−1)_from_the_conduction_edge_eV": {"r²SCAN": 0.95, "HSE06": 0.8, "DD-PBE0": 0.5, "HISS": 0.49, "HSE06, relaxed": 0.73}, "that_level_with_the_lower_forms_one_hop_away_eV": {"r²SCAN": 1.29, "HSE06": 1.22, "DD-PBE0": 0.91, "HISS": 0.85, "HSE06, relaxed": 1.17}, "stable_charge_at_the_conduction_edge,_before_any_hop": {"r²SCAN": "+1", "HSE06": "+1", "DD-PBE0": "+1", "HISS": "+1", "HSE06, relaxed": "+1"}, "those_methods_agree_on_it": true, "formation_energy_of_this_site's_vacancy_with_no_H,_before_any_settling_elsewhere,_by_charge_eV": {"+2": {"r²SCAN": 1.43, "HSE06": 1.58, "DD-PBE0": 2.21, "HISS": 2.83, "HSE06, relaxed": 1.73}, "0": {"r²SCAN": 3.01, "HSE06": 2.94, "DD-PBE0": 2.97, "HISS": 3.51, "HSE06, relaxed": 2.93}}, "energy_of_filling_it_from_H₂,_for_each_H,_with_electrons_at_the_conduction_edge_eV": {"from charge 0 to +1": {"r²SCAN": -0.48, "HSE06": -0.31, "DD-PBE0": -0.03, "HISS": -0.12, "HSE06, relaxed": -0.19}, "from charge +2 to +1": {"r²SCAN": 1.1, "HSE06": 1.05, "DD-PBE0": 0.73, "HISS": 0.55, "HSE06, relaxed": 1.01}}, "notes": ["At charge 0, in r²SCAN, HSE06 and relaxed HSE06, the highest filled level lies over the conduction edge or within 0.6 eV of it, so in a larger cell the band may take its electrons.", "At charge −1, in r²SCAN, the highest filled level lies over the conduction edge or within 0.3 eV of it, so in a larger cell the band may take its electrons."], "note_on_the_runs": "A run of rough relaxations has up to four, with the time of all and the steps of the longest.", "run_times": ["rough r²SCAN relaxations of a search, in our DFT code, 59 runs (160 atoms): 106 to 3,032 s each on 4 vCPUs (AMD EPYC, AMD EPYC 9755, Intel Xeon).", "relaxations with a learned potential, and not DFT, 2 runs (160 atoms): 7 to 10 s each on one shared H100.", "r²SCAN relaxation and single point, in our DFT code, 6 runs (160 atoms): 148 to 784 s each on 8 vCPUs (AMD EPYC, Intel Xeon).", "single points in HSE06, DD-PBE0, HISS, with the search for lower states, in our DFT code, 4 runs (160 atoms): 39 to 156 s each on one H100.", "HSE06 relaxation and single point, in our DFT code, 4 runs (160 atoms): 23 to 58 s each on one H100.", "r²SCAN force constants by finite differences, in our DFT code, 3 runs (160 atoms): 159 to 365 s each on 8 vCPUs (AMD EPYC, Intel Xeon).", "the molecule O₂ in each method, in our DFT code (2 atoms): 82 s on one H200.", "the molecule H₂ in each method, in our DFT code (2 atoms): 65 s on one H200.", "single points in r²SCAN, HSE06, DD-PBE0, HISS, with the search for lower states, in our DFT code (160 atoms): 118 s on one H100.", "single points in HSE06, with the search for lower states, in our DFT code (160 atoms): 35 s on one H100."]}